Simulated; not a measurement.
{"formula": "AlCl5", "space_group": "Cm", "property": "effective masses", "method": {"name": "r²SCAN+rVV10 without spin–orbit coupling or phonons, as the bare bands' conductivity masses, averaged over each edge's carriers at 300 K", "program": "The DFT code and BoltzTraP2 26.3.1", "known_error": "In our tests against HSE06 with spin–orbit coupling, r²SCAN's mean masses were 8% off for the electrons of 12 semiconductors and 13% off for the holes of nine, which were mostly too light."}, "notes": ["A carrier's mass is the harmonic mean over directions.", "The distance to the next band is the least at one k-point, among the states within 0.1 eV of the edge.", "Values are capped at 50 mₑ. A heavier mass is only rough, and the interpolation's noise can make it far too light.", "Coordinates of k are in the reciprocal axes of the conventional cell.", "The remaining notes are on the crystal's structure and ground state.", "The gap of a halide in r²SCAN+rVV10 is typically 25 to 35% too narrow, by our tests."], "structure": {"cell": {"a": 12.213, "b": 3.327, "c": 9.59, "beta": 123.11}, "sites": [["Al", "2a", 0, 0, 0], ["Cl", "2a", 0.0178, 0, 0.6158], ["Cl", "2a", 0.1737, 0, 1.0005], ["Cl", "2a", 0.3708, 0, 0.8114], ["Cl", "2a", 0.535, 0, 0.1894], ["Cl", "2a", 0.8793, 0, 0.3716]], "relaxed_in": "r²SCAN+rVV10", "starting_structure": "a calculated one from the Alexandria database"}, "values": {"electron_mass_mₑ": 1.1, "electron_masses_by_direction_mₑ": {"at 7° from the normal to the ab plane": 0.47, "along b": 2.6, "at 7° from a": 5.0}, "electron_density_of_states_mass_mₑ": 1.6, "effective_density_of_conduction_states_at_300_K_per_cm3": 5e+19, "conduction_bottom_at": "zone-boundary point k = (0, 0, 0.5)", "distance_to_the_next_conduction_band_eV": 1.31, "hole_mass_mₑ": 1.8, "hole_masses_by_direction_mₑ": {"along b": 0.62, "at 6° from the normal to the ab plane": 22, "at 6° from a": "over 50"}, "hole_density_of_states_mass_mₑ": 6.5, "effective_density_of_valence_states_at_300_K_per_cm3": 4.2e+20, "valence_top_at": "Γ", "distance_to_the_next_valence_band_eV": 0.96}, "ground_state": {"method": "r²SCAN+rVV10", "program": "dft", "energy_above_hull_meV_per_atom": 117, "magnetic_order": "none"}, "notes_on_the_results": {"notes": ["Holes, whose edge lies at Γ: 0.62 mₑ along b, 22.5 at 6° from the normal to the ab plane and 4700 at 6° from a, with a harmonic mean of 1.81. Their density-of-states mass, with all bands and valleys, is 6.50 mₑ. At the edge's own wavevector, the next band lies 1.07 eV lower. Among the states within 0.1 eV of the edge, that vertical distance falls to about 0.96 eV."]}, "run_times": {"this_property": ["r²SCAN+rVV10 single point with band energies (6 atoms, 81 k-points, bands at 111 k-points): 19 s on 4 vCPUs (Intel Xeon).", "r²SCAN+rVV10 single point with band energies, 4 runs (6 atoms, 81 k-points): from 7 s (bands at 290 k-points) to 10 s (bands at 320 k-points) on 16 vCPUs, summing to 31 s.", "BoltzTraP2, band interpolation and Boltzmann transport (6 atoms, 2 bands, 617 irreducible k-points): 9 s on 4 vCPUs (AMD EPYC).", "Together these used 10 vCPU-minutes."]}}